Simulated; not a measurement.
{"material": "amorphous Ge₈Si₈Se₇₅Te₉", "family": "selector and phase-change alloys", "design": {"base": "Se", "second": "Ge", "second_percent": 8, "third": "Te", "third_percent": 9, "fourth": "Si", "fourth_percent": 8}, "nominal_atomic_percent": {"Ge": 8.0, "Se": 75.0, "Si": 8.0, "Te": 9.0}, "method": "One cell of this glass, which learned potentials quenched from the melt and DFT then relaxed. One cell's values scatter about the glass's. The melts were cooled under a load, which was chosen to bring six trial glasses near their measured densities. So fast a quench leaves more disorder than a real glass has, and the composition may really crystallise or unmix. VASP then calculated the cells in r²SCAN+rVV10 at one k-point, without spin. A cell counts as relaxed if no force is over 0.15 eV/Å. A learned potential proposes how the ions follow a strain or a field, and directions in which it slides are pinned. That can leave one cell's modulus a fifth too high. The moduli are Voigt's averages, an upper bound. Neighbours are counted within 0.4 Å of the sum of their covalent radii but not across four-membered rings, and their means are over the atoms. The mean bond length averages each kind of bond's median. The formation energy is from the elements' crystals and molecules, whose runs had their own cutoff and k-meshes, with no correction. The electrons' responses are plain r²SCAN's. The spectrum is of independent electrons on a finer mesh, with the empty bands raised by HSE06's shift. Tauc's line is fitted where α is 100,000 to 400,000 per cm. The index is at 1550 nm, from that spectrum alone. The index leaves out the defects' absorption, below the Tauc gap or under 0.25 eV in r²SCAN. A nearly gapless cell's index can be a fifth from the others'.", "check_against_measurements": {"summary": "Against measurements on chalcogenide films and glasses, this method's mean error, and its root-mean-square error in a change, were: density 3% low and 4% (32 cases, and 1 with no value); Young's modulus 14% low and 20% (32 cases); index 7% high and 11% (18 cases); dielectric constant κ 4% high and 24% (8 cases, and 2 with no value); Tauc gap 22% low and 29% (27 cases). Over amorphous materials of all sorts, they were 1% high and 2% for 50 bond lengths, and 1% high and 13% for 53 coordination numbers. Between like materials the Tauc gap did no better than predicting no change. There were too few cases to judge dielectric constant κ. No formation energy or thermal conductivity was compared.", "properties": {"density": {"bar": "met", "least_change_taken_as_resolved": "10%"}, "Young's modulus": {"bar": "missed, with an error in a change of 20%, against a bar of 13% and 44% for predicting no change", "least_change_taken_as_resolved": "22%"}, "refractive index": {"bar": "missed, with an error in a change of 11%, against a bar of 3.5% and 22% for predicting no change", "least_change_taken_as_resolved": "13%"}, "mean bond length": {"bar": "missed, with an error in a change of 2.7% among films, against a bar of 2% and 22% for predicting no change", "least_change_taken_as_resolved": "4%"}, "mean coordination number": {"bar": "missed, with an error in a change of 13% (15% among films), against a bar of 10% and 69% for predicting no change", "least_change_taken_as_resolved": "17%"}}, "failed": {"Tauc gap, between like materials": "an error in a change of 29%, against a bar of 9% and 24% for predicting no change"}}, "atoms_in_the_cell": {"Ge": 8, "Se": 75, "Si": 8, "Te": 9}, "density_g_per_cm3": 4.111, "youngs_modulus_gpa": 10.934, "mean_coordination": 2.32, "mean_bond_length_angstrom": 2.378, "formation_energy_ev_per_atom": -0.104, "static_dielectric_constant": 10.389, "refractive_index": 2.597, "tauc_gap_ev": 1.348, "bulk_modulus_gpa": 11.585, "shear_modulus_gpa": 4.072, "electronic_dielectric_constant": 6.878, "hse06_gap_between_levels_at_gamma_ev": 1.269, "failures": [], "structure_from_the_learned_potential": {"cubic_cell_side_angstrom": 14.74, "positions_angstrom": {"Ge": [[6.31, 13.603, 10.374], [10.613, 11.332, 11.489], [6.576, 4.3, 13.645], [7.363, 0.704, 7.341], [7.62, 6.398, 11.073], [2.51, 5.289, 5.355], [7.403, 9.895, 10.619], [1.848, 3.704, 2.885]], "Se": [[7.832, 8.381, 12.375], [7.582, 13.972, 1.972], [4.654, 9.206, 4.102], [5.143, 1.376, 6.769], [8.694, 0.177, 5.395], [10.028, 1.571, 2.064], [9.427, 4.895, 11.403], [4.688, 1.804, 9.047], [0.874, 6.641, 6.379], [8.953, 4.603, 13.695], [4.635, 13.597, 14.288], [3.93, 0.667, 3.03], [0.356, 8.462, 0.112], [11.755, 14.645, 12.169], [8.718, 8.034, 1.277], [13.448, 12.675, 6.636], [2.35, 5.425, 9.946], [12.126, 0.709, 5.112], [8.294, 11.199, 4.437], [7.39, 10.099, 6.315], [5.915, 11.535, 11.499], [5.668, 2.107, 13.845], [2.779, 1.979, 1.482], [2.614, 12.75, 0.441], [4.246, 5.693, 6.916], [13.044, 12.002, 0.072], [2.316, 13.479, 6.254], [11.596, 9.388, 12.506], [5.672, 5.197, 11.645], [0.679, 11.131, 12.445], [0.196, 14.555, 3.751], [7.938, 0.374, 11.272], [3.179, 10.465, 0.555], [11.684, 12.502, 3.449], [12.792, 5.649, 14.017], [3.278, 8.25, 12.375], [4.111, 14.542, 10.106], [7.431, 13.271, 8.299], [1.776, 3.038, 5.155], [12.337, 12.809, 10.749], [7.557, 4.605, 5.597], [0.94, 12.419, 9.078], [0.023, 1.395, 8.026], [13.027, 9.485, 8.572], [5.536, 5.187, 0.864], [9.405, 10.629, 9.561], [2.327, 8.75, 8.879], [9.161, 6.532, 3.006], [9.343, 10.955, 0.173], [6.088, 8.73, 8.998], [9.349, 12.517, 13.149], [12.21, 7.228, 4.934], [14.206, 2.07, 13.944], [9.316, 3.619, 6.799], [3.033, 5.76, 3.101], [11.867, 1.895, 10.975], [2.314, 11.88, 10.849], [7.537, 6.885, 8.749], [7.493, 0.686, 13.549], [6.224, 12.429, 0.82], [0.394, 14.729, 9.85], [11.975, 9.043, 1.658], [8.417, 3.288, 2.005], [14.376, 4.24, 2.193], [3.152, 9.83, 5.801], [9.911, 7.767, 4.873], [11.934, 2.23, 3.279], [14.398, 7.542, 11.277], [12.494, 5.563, 8.448], [6.486, 8.701, 1.586], [1.546, 5.145, 13.668], [8.42, 2.353, 8.647], [6.402, 8.227, 5.312], [5.203, 7.386, 0.129], [0.023, 10.817, 3.45]], "Si": [[2.464, 6.643, 8.004], [12.9, 11.066, 2.144], [13.767, 12.672, 4.387], [11.505, 10.323, 14.559], [14.677, 6.771, 13.395], [1.863, 7.511, 10.725], [14.451, 4.209, 14.664], [1.878, 9.588, 13.587]], "Te": [[12.193, 1.623, 7.534], [12.259, 4.899, 5.925], [11.915, 10.619, 6.541], [2.516, 13.311, 3.68], [14.274, 2.693, 11.47], [6.899, 13.394, 4.403], [11.194, 7.699, 8.768], [6.642, 3.035, 3.82], [4.254, 11.925, 6.804]]}}, "structure_relaxed_by_dft": {"cubic_cell_side_angstrom": 14.708, "positions_angstrom": {"Ge": [[6.332, 13.696, 10.414], [10.756, 11.404, 11.375], [6.645, 4.436, 13.69], [7.409, 0.65, 7.225], [7.736, 6.518, 11.09], [2.465, 5.09, 5.331], [7.516, 10.003, 10.596], [1.607, 3.5, 2.892]], "Se": [[7.975, 8.507, 12.379], [7.225, 13.984, 2.154], [4.338, 8.932, 4.19], [5.178, 1.398, 6.786], [8.459, 14.635, 5.255], [10.003, 1.48, 2.245], [9.542, 5.019, 11.44], [4.723, 1.879, 9.043], [0.839, 6.433, 6.412], [9.021, 4.699, 13.721], [4.658, 13.711, 13.985], [4.038, 0.848, 2.579], [0.342, 8.606, 0.053], [11.64, 0.002, 11.956], [8.746, 8.383, 1.436], [13.601, 12.48, 6.722], [2.366, 5.191, 9.914], [11.507, 0.332, 5.51], [7.608, 11.223, 4.047], [7.375, 9.992, 5.973], [6.083, 11.625, 11.61], [5.668, 2.265, 13.98], [2.361, 1.876, 1.315], [2.675, 12.709, 0.064], [4.228, 5.524, 6.871], [13.062, 12.183, 0.199], [2.452, 13.462, 5.819], [11.81, 9.558, 12.457], [5.79, 5.282, 11.658], [0.781, 10.889, 12.151], [0.072, 14.703, 4.0], [7.834, 0.667, 11.252], [3.399, 10.462, 0.233], [11.693, 12.312, 3.68], [12.666, 5.774, 14.188], [3.272, 7.88, 12.394], [4.117, 14.59, 10.132], [7.361, 13.245, 8.33], [1.776, 2.812, 5.152], [12.426, 12.896, 10.549], [7.431, 4.683, 5.627], [1.098, 12.312, 8.939], [14.684, 1.249, 7.944], [13.066, 9.341, 8.653], [5.61, 5.412, 0.905], [9.503, 10.654, 9.479], [2.314, 8.545, 8.928], [9.034, 6.712, 3.074], [9.399, 11.107, 0.07], [6.122, 8.822, 9.068], [9.502, 12.655, 13.006], [12.27, 7.06, 4.837], [13.972, 2.104, 14.07], [9.254, 3.653, 6.651], [2.84, 5.55, 3.044], [11.916, 2.081, 10.947], [2.479, 11.844, 10.748], [7.565, 6.988, 8.752], [7.475, 0.854, 13.552], [6.226, 12.551, 0.618], [0.454, 14.575, 9.737], [12.012, 9.116, 1.601], [8.607, 3.403, 2.178], [14.058, 4.1, 2.408], [2.934, 9.712, 5.896], [9.998, 7.717, 4.969], [11.891, 1.71, 3.59], [14.337, 7.224, 11.301], [12.452, 5.417, 8.376], [6.487, 8.962, 1.642], [1.448, 5.129, 14.022], [8.486, 2.337, 8.502], [6.121, 8.043, 5.353], [5.355, 7.606, 0.101], [0.196, 10.962, 3.382]], "Si": [[2.462, 6.459, 8.001], [12.965, 11.112, 2.221], [13.853, 12.763, 4.465], [11.589, 10.488, 14.523], [14.613, 6.755, 13.511], [1.835, 7.251, 10.736], [14.216, 4.223, 0.14], [1.973, 9.457, 13.423]], "Te": [[12.07, 1.47, 7.717], [12.282, 4.749, 5.827], [12.144, 10.386, 6.455], [2.984, 13.309, 3.312], [14.318, 2.705, 11.615], [6.087, 13.358, 4.477], [11.222, 7.584, 8.733], [6.642, 3.134, 3.756], [4.22, 11.789, 6.707]]}}, "run_times": ["melt and quench on a learned NEP in LAMMPS, and an anneal on PET-MAD-S 1.6, 6 runs (100 atoms): 641 to 1,455 s each on 4 vCPUs (AMD EPYC, Intel Xeon).", "r²SCAN+rVV10 relaxation in VASP, 6 runs (100 atoms): 829 to 2,202 s each on 16 vCPUs (AMD EPYC).", "r²SCAN response to a field in VASP, 4 runs (100 atoms): 1,357 to 3,701 s each on 16 vCPUs (AMD EPYC).", "r²SCAN+rVV10 force constants in VASP, 4 runs (100 atoms): 528 to 1,025 s each on 16 vCPUs (AMD EPYC, Intel Xeon).", "r²SCAN+rVV10 elastic constants in VASP, 6 runs (100 atoms): 669 to 2,875 s each on 16 vCPUs (AMD EPYC, Intel Xeon).", "HSE06 levels in VASP, 4 runs (100 atoms): 212 to 247 s each on 16 vCPUs (AMD EPYC, Intel Xeon).", "r²SCAN optical spectrum in VASP, 4 runs (100 atoms): 616 to 1,067 s each on 16 vCPUs (AMD EPYC)."]}